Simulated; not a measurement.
{"stack_from_the_bottom_up": "Ru(0001) | 1 atomic plane of Ta(110) | Ru(0001)", "subject": "The electrical resistance and the adhesion of a thin crystalline layer between two conductors, as at the floor of a via in a chip's wiring.", "series": ["Conductors on both sides of 1 atomic plane of Ta(110) (what changes is the conductor, and with it the match of the lattices)", "Films of Ta(110) between two crystals of Ru(0001) (what changes is the film's thickness)"], "method": {"structure": "Plane-wave PAW r²SCAN in our DFT code, at 0 K, with a smooth cutoff centred on 450 eV and no spin–orbit coupling. The slab has 119 atoms and 70 Å², with vacuum beyond it and a dipole correction. Its crystals share one plane lattice, at which each bulk was relaxed along the normal. Each lead's outer planes keep that bulk's spacing, and the upper ones move as one block. The rest was relaxed with 12 k-points in the plane and 0.2 eV of Gaussian smearing, without spin.", "search": "The learned potentials PET-MAD-XS and PET-MAD proposed forms, in 360 relaxations and short anneals. Those varied each crystal's translation and twin, and the number of each lead's atoms at its face (by whole formula units), which come from or go to its bulk. 2 of 2 independent searches ended within 0.01 J/m² of PET-MAD's lowest. r²SCAN relaxed 4 forms, and the lowest that kept both leads' crystals whole is given, whose start PET-MAD had put 0.03 J/m² over its own. The faces, their terminations and orientation, and the repeat were chosen, and not searched. The interfaces were kept sharp, so mixing and reaction weren't tried.", "resistance": "Landauer transmission at zero bias between two semi-infinite perfect crystals, from plane-wave PAW DFT in our DFT code, in r²SCAN, PBEsol and LAK (the meta-GGA of Lebeda, Aschebrock and Kümmel), all on one structure. The junction's potential comes from a slab of 240 atoms, with about 15 Å or more of each crystal, k-points that span 38 Å or more, a Gaussian smearing of 0.1 eV and no search for lower electronic states. Each crystal's potential comes from a bulk run of its own. The plane waves fade out smoothly around 450 eV in r²SCAN, 360 eV in PBEsol and 570 eV in LAK. The conductance per area, G, is averaged over the electrons' energies at 300 K, with the atoms at rest, and is summed over 82 inequivalent k-points in r²SCAN, on a fixed mesh of 20×8. With G₁ and G₂ the perfect crystals' ballistic conductances, the specific resistance is 1/G − (1/G₁ + 1/G₂)/2, a formula that takes the arriving electrons' directions to be randomised. 1 fΩ m² is 10⁻¹⁵ Ω m².", "adhesion": "The work of adhesion parts two materials. A bare lead is left with a perfect, pure face, for which any atoms come from or go to its bulk, and a film stays on its other side. The stack has the same layers from both ends, so only its upper side was parted. Each half keeps the stack's plane lattice, and was shaken and relaxed by r²SCAN, with no search for reconstructions. The energies are single points with 24 k-points and 0.15 eV of smearing, extrapolated to none, each with a search for lower electronic states, which tries other magnetic orders in r²SCAN only. PBEsol and RPBE use r²SCAN's structures, scaled evenly to their own mean volume of the two leads."}, "checks_and_errors": {"resistance": "This method missed its lab check. On sharp joins of 27 pairs of elemental metals, the main method differed from the resistances measured in cold, mostly sputtered multilayers by a factor of 1.8 on average, with 16 too high, and several off by over threefold. A magnet counted by a quarter of the sum of its two spins' resistances. Without the 4 pairs that mix most in those samples the mean factor was 1.6. Where two pairs' measurements differ by over 75%, it ordered them rightly 83% of the time. Through a layer of h-BN it was many orders of magnitude under the one measurement, whose transferred sheet may not have been in clean contact. We found no usable measurement for a conducting liner, a residue or a compound's join. As a second code, SIESTA with TBtrans repeated 88 of our smaller junctions in PBEsol, on the same structures and by the same formula. Of those, 53 had a liner or residue, and 81 were drawn at random. It gave no result on 2 more. It hadn't finished 2 more. Our DFT code's whole resistance differed from SIESTA's by a median 1.9%, and by at most 17%.", "adhesion": "Works of adhesion missed our lab check, on 12 similar pairs, nearly all with Cu. Clean cells at 0 K differed from the measurements, most of which were made hot, by 99% of their size on average (10 too high).", "our_tests_of_these_stacks": "In 12 stacks, longer leads with refined k-points moved the resistance by under 4%, but by 9% through graphene. In eight, denser k-points moved the work by under 1%. Relaxing 4 Å more of each lead moved the work by up to 3%, and the resistance by up to 4% in six joins and by 5, 9 and 21% through three crystalline films. In 11 such stacks drawn at random, a search of twice the effort from another seed found a form over 0.01 J/m² lower once, by 0.08 J/m². The match matters more: Mo(001) | TiN(001) | Mo(001) had about three times the resistance and twice the adhesion with Mo[100] along TiN[110], atom for atom, as with their cube axes aligned, at 8:9 cells.", "limits": "The film has no vacancies or grain boundaries, and its atoms are at rest, so it lacks a real film's own resistivity, and its resistance needn't rise with its thickness. A real liner is often amorphous, off its formula or oxidised. A small repeat has no widely spaced misfit dislocations, and fixes the crystals' orientation and strain."}, "layers_in_r²SCAN": {"lower Ru": {"crystal": "hcp", "surface_cells": 11, "principal_strains_in_the_plane_percent": [0.0, -0.1], "strain_along_the_normal_percent": 0.0}, "Ta": {"crystal": "bcc", "surface_cells": 9, "principal_strains_in_the_plane_percent": [0.1, 0.0], "height_from_its_lowest_atom_to_its_highest_A": 0.0, "mean_and_largest_distance_of_an_atom_from_its_crystal's_site_A": [0.02, 0.04], "least_angle_between_its_closest_rows_and_those_of_the_crystal_below_deg": 5}, "upper Ru": {"crystal": "hcp", "surface_cells": 11, "principal_strains_in_the_plane_percent": [0.0, -0.1], "strain_along_the_normal_percent": 0.0, "least_angle_between_its_closest_rows_and_those_of_the_crystal_below_deg": 5}, "atoms_added_to_the_lower_and_the_upper_lead's_perfect_face": [0, 0]}, "resistance": {"by_method": {"r²SCAN": {"specific_resistance_fOhm_m2": 0.738, "conductance_per_fOhm_m2": 0.7516, "perfect_crystal's_ballistic_conductance_per_fOhm_m2": 1.69, "percent_of_channels_reflected": 55.5, "change_in_the_resistance_on_every_other_k_point_percent": 2.4}, "PBEsol": {"specific_resistance_fOhm_m2": 0.724, "conductance_per_fOhm_m2": 0.7585, "perfect_crystal's_ballistic_conductance_per_fOhm_m2": 1.68, "percent_of_channels_reflected": 54.9, "change_in_the_resistance_on_every_other_k_point_percent": 1.7}, "LAK": {"specific_resistance_fOhm_m2": 0.767, "conductance_per_fOhm_m2": 0.7369, "perfect_crystal's_ballistic_conductance_per_fOhm_m2": 1.69, "percent_of_channels_reflected": 56.5, "change_in_the_resistance_on_every_other_k_point_percent": 3.0}}, "range_across_methods_as_percent_of_their_mean": 5.8, "what_it_adds_to_a_via_of_10_by_10_nm_in_r²SCAN_ohm": 7.38}, "adhesion": {"Ta | upper Ru": {"work_of_adhesion_J_m2": {"r²SCAN": 5.46, "PBEsol": 5.64, "RPBE": 4.69}, "work_functions_of_the_parted_faces_in_r²SCAN_eV": {"lower half": 4.46, "upper half": 4.96}}}, "with_copper_for_comparison": {"Cu(111) | 1 atomic plane of Ta(110) | Cu(111)": {"specific_resistance_fOhm_m2": {"r²SCAN": 0.983, "PBEsol": 0.976, "LAK": 0.995}, "work_of_adhesion_J_m2": {"r²SCAN": 3.96, "PBEsol": 4.15, "RPBE": 3.23}}}, "bonds_and_charges_in_r²SCAN": {"lower Ru | Ta": {"spacing_of_the_two_first_layers_A": 2.24, "their_ranges_of_heights_A": [0.08, 0.0], "pairs_of_the_two_materials": {"Ru-Ta": {"shortest_A": 2.56, "within_3.48_A": {"per_nm2": 47.4, "mean_A": 2.88}}}, "atoms_at_the_interface": {"lower Ru": {"Ru": {"atoms": 11, "mean_bader_charge_e": -0.36}}, "Ta": {"Ta": {"atoms": 9, "mean_bader_charge_e": 0.86}}}}, "Ta | upper Ru": {"spacing_of_the_two_first_layers_A": 2.24, "their_ranges_of_heights_A": [0.0, 0.08], "pairs_of_the_two_materials": {"Ta-Ru": {"shortest_A": 2.56, "within_3.48_A": {"per_nm2": 47.4, "mean_A": 2.88}}}, "atoms_at_the_interface": {"Ta": {"Ta": {"atoms": 9, "mean_bader_charge_e": 0.86}}, "upper Ru": {"Ru": {"atoms": 11, "mean_bader_charge_e": -0.36}}}}, "the leads' deeper relaxed planes": {"lower Ru": {"Ru": {"atoms": 22, "mean_bader_charge_e": 0.0}}, "upper Ru": {"Ru": {"atoms": 22, "mean_bader_charge_e": 0.0}}}, "net_bader_charge_e_per_nm2": {"lower Ru": -5.5, "Ta": 11.1, "upper Ru": -5.5}}, "structure": {"about": "The relaxed slab. Its first 22 atoms and its next 22 are perfect crystal, which the lower and the upper lead continue.", "cell_A": [[4.6805, 0.0, 0.0], [-2.3402, 14.8727, 0.0], [0.0, 0.0, 35.0]], "atoms_A": [["Ru", 0.0, 0.0, 8.631], ["Ru", 0.0, 2.704, 8.631], ["Ru", 0.0, 5.408, 8.631], ["Ru", 0.0, 8.112, 8.631], ["Ru", 0.0, 10.817, 8.631], ["Ru", 0.0, 13.521, 8.631], ["Ru", 2.34, 1.352, 8.631], ["Ru", 2.34, 4.056, 8.631], ["Ru", 2.34, 6.76, 8.631], ["Ru", 2.34, 9.464, 8.631], ["Ru", 2.34, 12.169, 8.631], ["Ru", -1.56, 13.521, 6.5], ["Ru", 0.78, 1.352, 6.5], ["Ru", 0.78, 4.056, 6.5], ["Ru", 0.78, 6.76, 6.5], ["Ru", 0.78, 9.464, 6.5], ["Ru", 0.78, 12.169, 6.5], ["Ru", 3.12, 0.0, 6.5], ["Ru", 3.12, 2.704, 6.5], ["Ru", 3.12, 5.408, 6.5], ["Ru", 3.12, 8.112, 6.5], ["Ru", -1.56, 10.817, 6.5], ["Ru", 1.63, 12.148, 25.923], ["Ru", 1.63, 14.852, 25.923], ["Ru", 3.97, 2.683, 25.923], ["Ru", -0.71, 5.387, 25.923], ["Ru", -0.71, 8.091, 25.923], ["Ru", -0.71, 10.796, 25.923], ["Ru", -0.71, 13.5, 25.923], ["Ru", 1.63, 1.331, 25.923], ["Ru", 1.63, 4.035, 25.923], ["Ru", 1.63, 6.739, 25.923], ["Ru", 1.63, 9.443, 25.923], ["Ru", 0.85, 13.5, 28.054], ["Ru", 3.19, 1.331, 28.054], ["Ru", 3.19, 4.035, 28.054], ["Ru", 3.19, 6.739, 28.054], ["Ru", -1.49, 9.443, 28.054], ["Ru", -1.49, 12.148, 28.054], ["Ru", -1.49, 14.852, 28.054], ["Ru", 0.85, 2.683, 28.054], ["Ru", 0.85, 5.387, 28.054], ["Ru", 0.85, 8.091, 28.054], ["Ru", 0.85, 10.796, 28.054], ["Ru", -1.623, 13.49, 15.053], ["Ru", 0.671, 1.36, 15.079], ["Ru", 0.756, 4.096, 15.018], ["Ru", 0.848, 6.779, 15.018], ["Ru", 0.86, 9.45, 15.027], ["Ru", 0.767, 12.128, 15.009], ["Ru", 3.016, -0.013, 15.077], ["Ru", 3.047, 2.732, 15.06], ["Ru", 3.14, 5.448, 14.994], ["Ru", 3.222, 8.116, 15.04], ["Ru", -1.529, 10.781, 14.996], ["Ru", 4.643, 0.0, 12.914], ["Ru", -0.028, 2.701, 12.899], ["Ru", 0.019, 5.412, 12.866], ["Ru", 0.048, 8.113, 12.867], ["Ru", 0.025, 10.81, 12.863], ["Ru", -0.022, 13.523, 12.895], ["Ru", 2.301, 1.351, 12.917], ["Ru", 2.335, 4.053, 12.881], ["Ru", 2.379, 6.768, 12.861], ["Ru", 2.383, 9.456, 12.863], ["Ru", 2.342, 12.169, 12.877], ["Ru", -1.568, 13.527, 10.766], ["Ru", 0.764, 1.35, 10.769], ["Ru", 0.777, 4.05, 10.764], ["Ru", 0.796, 6.76, 10.758], ["Ru", 0.799, 9.464, 10.758], ["Ru", 0.781, 12.174, 10.764], ["Ru", 3.106, 0.003, 10.768], ["Ru", 3.109, 2.699, 10.767], ["Ru", 3.127, 5.405, 10.761], ["Ru", 3.143, 8.112, 10.757], ["Ru", -1.55, 10.818, 10.761], ["Ta", 1.986, 1.468, 17.278], ["Ta", -0.354, 3.127, 17.278], ["Ta", 1.987, 4.752, 17.278], ["Ta", -0.353, 6.38, 17.277], ["Ta", 1.985, 8.066, 17.277], ["Ta", -0.357, 9.761, 17.279], ["Ta", 1.983, 11.398, 17.278], ["Ta", -0.356, 13.018, 17.277], ["Ta", 1.985, 14.672, 17.277], ["Ru", 0.914, 13.469, 19.501], ["Ru", 3.3, 1.339, 19.477], ["Ru", 3.213, 4.074, 19.538], ["Ru", 3.12, 6.756, 19.535], ["Ru", 3.112, 9.427, 19.53], ["Ru", -1.476, 12.106, 19.545], ["Ru", -1.386, 14.839, 19.478], ["Ru", 0.923, 2.71, 19.496], ["Ru", 0.828, 5.425, 19.561], ["Ru", 0.748, 8.091, 19.515], ["Ru", 0.821, 10.759, 19.56], ["Ru", 1.63, 12.149, 21.677], ["Ru", 1.668, 14.853, 21.641], ["Ru", 3.996, 2.681, 21.657], ["Ru", -0.731, 5.392, 21.69], ["Ru", -0.759, 8.092, 21.688], ["Ru", -0.734, 10.79, 21.692], ["Ru", -0.687, 13.503, 21.659], ["Ru", 1.669, 1.33, 21.639], ["Ru", 1.633, 4.033, 21.675], ["Ru", 1.59, 6.748, 21.693], ["Ru", 1.588, 9.436, 21.693], ["Ru", 0.859, 13.505, 23.788], ["Ru", 3.206, 1.329, 23.786], ["Ru", 3.191, 4.029, 23.79], ["Ru", 3.173, 6.739, 23.796], ["Ru", 3.172, 9.443, 23.797], ["Ru", -1.49, 12.153, 23.791], ["Ru", -1.475, 14.854, 23.786], ["Ru", 0.86, 2.677, 23.788], ["Ru", 0.842, 5.385, 23.793], ["Ru", 0.827, 8.091, 23.798], ["Ru", 0.841, 10.798, 23.794]]}, "run_times": ["r²SCAN relaxation of a bulk crystal, in our DFT code, 2 runs (1 to 2 atoms): 5 to 7 s each on 8 vCPUs (AMD EPYC).", "r²SCAN relaxation of the bulk crystals on their common plane lattice, in our DFT code (1 atoms): 43 s on 8 vCPUs (AMD EPYC).", "search for the stack's forms with the learned potentials PET-MAD-XS and PET-MAD, 2 runs (119 atoms): 454 to 476 s each on 16 vCPUs (AMD EPYC).", "r²SCAN relaxation of the stack, in our DFT code, 4 runs (119 atoms): 883 to 1,553 s each on 16 vCPUs (Intel Xeon, Intel Xeon 6975P-C).", "r²SCAN single point, in our DFT code (119 atoms): 97 s on one H100.", "r²SCAN relaxation of one of the parted halves, in our DFT code, 2 runs (55 to 64 atoms): 169 to 266 s each on 16 vCPUs (AMD EPYC, Intel Xeon Platinum 8488C).", "r²SCAN single point, in our DFT code, 2 runs (55 to 64 atoms): 1,343 to 1,788 s each on 16 vCPUs (Intel Xeon, Intel Xeon 6975P-C).", "PBEsol relaxation of a bulk crystal, in our DFT code (2 atoms): 10 s on 8 vCPUs (AMD EPYC).", "PBEsol single point, in our DFT code, 2 runs (55 to 64 atoms): 404 to 596 s each on 16 vCPUs (AMD EPYC, Intel Xeon).", "RPBE relaxation of a bulk crystal, in our DFT code (2 atoms): 7 s on 8 vCPUs (AMD EPYC).", "RPBE single point, in our DFT code, 2 runs (55 to 64 atoms): 566 to 940 s each on 16 vCPUs (AMD EPYC, Intel Xeon).", "PBEsol single point, in our DFT code (119 atoms): 1,519 s on 32 vCPUs (AMD EPYC 9755).", "RPBE single point, in our DFT code (119 atoms): 847 s on 32 vCPUs (Intel Xeon).", "r²SCAN transmission in our DFT code (240 atoms): 200 s on one H100.", "PBEsol transmission in our DFT code (240 atoms): 183 s on one H100.", "LAK transmission in our DFT code (240 atoms): 268 s on one H100."]}